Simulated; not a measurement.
{"formula": "C8H5MnO3", "space_group": "P2_1/c", "property": "relaxed structure and formation energy", "method": {"name": "r²SCAN+rVV10", "program": "dft", "known_error": "On molecular and organic crystals with hydrogen in our tests, none with a Hubbard U, it put 14 formation energies 0.1 eV per atom below their measured enthalpies, and made volumes 5% too small, on average. Its competing phases and elements may have used any of our builds. Put on one zero, their energies agreed within 0.13 meV per atom in nine of ten, but about one magnetic run in fifty ended in another state."}, "notes": ["The hull is built from a list of measured and predicted phases of these elements, in the same method. Most of those were relaxed by a learned potential and then loosely by DFT, which in a few left the potential's cell as it was.", "In our tests the cohesive energies of 22 transition metals missed by 0.4 eV per atom on average, and a compound carries its elements' errors in proportion.", "The formation energy leaves out zero-point energy, which matters with so much hydrogen.", "The cohesive energy is relative to free atoms, and not to free molecules.", "An organic compound can lie far above the hull and still keep, since its bonds change only over high barriers.", "The groups are judged by their atoms' distances, and leave out bonds to metals.", "A label such as H1 counts that element's sites, in the structure's order.", "The formation energy is relative to antiferromagnetic δ-Mn (lower in r²SCAN+rVV10 than its usual form), H₂ molecules, graphite and O₂ molecules.", "Our list of phases has no other structure of this formula, so none was compared.", "In a crystal of molecules, the gap in r²SCAN+rVV10 was typically 35 to 45% narrower than by G₀W₀ in our tests."], "values": {"formation_energy_eV_per_atom": -0.331, "energy_above_hull_meV_per_atom": 308, "cohesive_energy_eV_per_atom": 5.35, "band_gap_eV": 3.93, "gap_is_direct": true, "least_direct_gap_eV": 3.93, "density_g_per_cm3": 1.83, "volume_Å3_per_atom": 10.88, "magnetic_order": "none", "covalent_groups_of_non_metals_per_formula_unit": {"C5H5": 1, "CO": 3}, "dimensions_of_bonding": 0, "is_polar": false, "nearest_neighbours_Å": {"H–C": 1.08, "C–O": 1.15, "Mn–C": 1.76}, "neighbours": {"Mn": "8 C (3 at 1.76 to 1.77 and 5 at 2.14 to 2.15 Å)", "H1, H2, H3, H4 and H5": "1 C at 1.08 Å", "C1, C2 and C5": "1 O at 1.15 to 1.16 Å and 1 Mn at 1.76 to 1.77 Å (O–C–Mn 178 to 179°)", "C3, C4, C6, C7 and C8": "1 H at 1.08 Å, 2 C at 1.42 to 1.43 Å (C–C–C 108°) and 1 Mn at 2.14 to 2.15 Å", "O1, O2 and O3": "1 C at 1.15 to 1.16 Å"}, "lowest_mixture_of_other_formulas": [{"formula": "C", "share_of_atoms": 0.441}, {"formula": "MnO(OH)", "space_group": "P2_1/c", "share_of_atoms": 0.235, "formation_energy_eV_per_atom": -1.754, "structure_is_from": "the Materials Project"}, {"formula": "H2O", "space_group": "R-3", "share_of_atoms": 0.176, "formation_energy_eV_per_atom": -1.067, "structure_is_from": "the Materials Project"}, {"formula": "CH4", "space_group": "I-43m", "share_of_atoms": 0.147, "formation_energy_eV_per_atom": -0.258, "structure_is_from": "the Materials Project"}], "energy_above_that_mixture_meV_per_atom": 308}, "structure": {"cell": {"a": 10.563, "b": 6.785, "c": 11.801, "beta": 118.96}, "sites": [["Mn", "4e", 0.2348, 0.0051, 0.2064], ["H", "4e", 0.1479, 0.5984, 0.173], ["H", "4e", 0.1719, 0.7291, 0.4801], ["H", "4e", 0.3782, 0.7019, 0.3987], ["H", "4e", 0.4164, 0.5102, 0.5874], ["H", "4e", 0.4558, 0.055, 0.6551], ["C", "4e", 0.0741, 0.5178, 0.7173], ["C", "4e", 0.1625, 0.1923, 0.0868], ["C", "4e", 0.2356, 0.8083, 0.6841], ["C", "4e", 0.2477, 0.7157, 0.5822], ["C", "4e", 0.3069, 0.1783, 0.3337], ["C", "4e", 0.3566, 0.7521, 0.8036], ["C", "4e", 0.3775, 0.6009, 0.6388], ["C", "4e", 0.4446, 0.6242, 0.775], ["O", "4e", 0.0296, 0.0377, 0.7743], ["O", "4e", 0.1176, 0.1858, 0.5088], ["O", "4e", 0.3571, 0.2106, 0.9185]], "relaxed_in": "r²SCAN+rVV10", "before_relaxation": {"source": "a measured one from the Crystallography Open Database", "space_group": "P2_1/c", "cell": {"a": 10.757, "b": 6.935, "c": 11.944, "beta": 118.44}, "sites": [["Mn", "4e", 0.2365, 0.0038, 0.2087], ["H", "4e", 0.1556, 0.6006, 0.1769], ["H", "4e", 0.1753, 0.7251, 0.4851], ["H", "4e", 0.3795, 0.7078, 0.3975], ["H", "4e", 0.4137, 0.5098, 0.5874], ["H", "4e", 0.4598, 0.0539, 0.6589], ["C", "4e", 0.0773, 0.5191, 0.7219], ["C", "4e", 0.1622, 0.1902, 0.0893], ["C", "4e", 0.2391, 0.8034, 0.6867], ["C", "4e", 0.2494, 0.7116, 0.5851], ["C", "4e", 0.3074, 0.1784, 0.3347], ["C", "4e", 0.3578, 0.7472, 0.8034], ["C", "4e", 0.3759, 0.5977, 0.6395], ["C", "4e", 0.4424, 0.6206, 0.7734], ["O", "4e", 0.0241, 0.0378, 0.7692], ["O", "4e", 0.1166, 0.1907, 0.5127], ["O", "4e", 0.3555, 0.2099, 0.9162]]}}, "measured": ["Measured at 100 K: a = 10.757 Å, b = 6.935 Å, c = 11.944 Å and β = 118.44° (Journal of the American Chemical Society, 2009; COD 4103816). The relaxed volume is 5.5% smaller. In the measured cell, the relaxed fractional coordinates put every atom within 0.08 Å of its measured place."], "notes_on_the_results": {"notes": ["DFT reaches this structure both by itself and after a learned potential has taken the relaxation's first steps. No distortion of lower symmetry was looked for, except any that an order of spins or orbitals brings, so the crystal may be unstable against one.", "Its volume ends 6% smaller than in the measured structure from which it began. The calculation leaves out thermal and zero-point expansion.", "The strongest bonds, judged by their lengths, form separate MnH₅C₈O₃ groups, and the shortest contact between those is H–O at 2.30 Å. Between atoms other than H it is O–O at 3.09 Å.", "No moments survive from a start with parallel spins.", "The band gap is direct, at Γ."]}, "run_times": {"relaxation_and_ground_state": ["The learned potential PET-OMat, first guess at the structure, which DFT may not use (68 atoms): 24 s on 4 vCPUs (Intel Xeon).", "r²SCAN+rVV10 single point, 2 runs (68 atoms, spin-polarised): 14 s (12 k-points) and 18 s (18 k-points) on 16 vCPUs (AMD EPYC).", "r²SCAN+rVV10 relaxation, 5 runs (68 atoms): from 11 s (12 k-points, 4 steps) to 28 s (60 k-points, 2 steps) on 16 vCPUs, summing to 95 s.", "r²SCAN+rVV10 single point with band energies, 2 runs (68 atoms, 18 k-points): 12 s (bands at 5 k-points) and 29 s (bands at 59 k-points) on 16 vCPUs (AMD EPYC).", "Together these used 46 vCPU-minutes."]}}